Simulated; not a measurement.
{"formula": "SrCu2O3", "space_group": "Cmmm", "property": "magnetic ground state among collinear orders", "method": {"name": "r²SCAN", "program": "dft", "known_error": "On insulators without a U in our tests, it told rightly whether a magnet has a net moment or is an antiferromagnet in 124 of 135, missed measured ordered moments by 0.4 μB on average, and gave an order to 9 of 22 that really have none."}, "notes": ["The moments are spins alone, and a site's is that within a sphere whose radius is about 0.4 of its atom's shortest bond.", "A label such as O2 counts that element's sites, in the structure's order.", "The measured crystal that matches it was made under high pressure, and may be only metastable at normal pressure."], "caution": "Some of these results are doubtful; see the notes after them.", "structure": {"cell": {"a": 3.919, "b": 11.526, "c": 3.504}, "sites": [["Sr", "2a", 0, 0, 0], ["Cu", "4j", 0, 0.3347, 0.5], ["O", "2c", 0.5, 0, 0.5], ["O", "4j", 0, 0.1704, 0.5]], "relaxed_in": "r²SCAN", "starting_structure": "a measured one from the Crystallography Open Database"}, "values": {"magnetic_order": "antiferromagnetic", "kind_of_order_is_decided_in_this_method": true, "net_moment_μB_per_formula_unit": 0.0, "site_moments_μB": {"Cu": [0.51, -0.51], "O2": [0.07, -0.07]}, "list_of_orders": [{"order": "the ground state's order (spins opposed in half of the Cu–Cu pairs at 2.76 Å, all at 3.51 Å, all at 3.80 Å and all at 3.93 Å)", "energy_meV_per_magnetic_atom": -104}, {"order": "spins opposed in half of the Cu–Cu pairs at 2.76 Å, none at 3.51 Å, all at 3.80 Å and all at 3.93 Å", "energy_meV_per_magnetic_atom": -103}, {"order": "spins opposed in half of the Cu–Cu pairs at 2.76 Å, all at 3.51 Å, none at 3.80 Å and all at 3.93 Å", "energy_meV_per_magnetic_atom": -61}, {"order": "spins opposed in half of the Cu–Cu pairs at 2.76 Å, none at 3.51 Å, none at 3.80 Å and all at 3.93 Å", "energy_meV_per_magnetic_atom": -60}, {"order": "parallel spins (0.3 μB on Cu)", "energy_meV_per_magnetic_atom": 0}]}, "ground_state": {"method": "r²SCAN", "program": "dft", "energy_above_hull_meV_per_atom": 8}, "notes_on_the_results": {"notes": ["By their coarse meshes of k-points, the list's energies can be several meV off.", "Spins are opposed in half of the Cu–Cu pairs at 2.77 Å and in all at 3.50 Å. The pairs that O bridges at over 140° are Cu–O–Cu at 3.81 Å (180°) and 3.92 Å (177°), all opposed.", "This is the lowest state found from 13 collinear starts. The list's distances and energies, per Cu, are from rougher runs with fewer k-points, on the structure relaxed from parallel spins. With the two compared states relaxed and with the full k-points, this state lies 105 meV per Cu below parallel spins. The list leaves out further states, from −0.5 up. In the list, the state at 0 is a metal.", "Without a U, the gap in r²SCAN of a compound with moments on an open d shell can be several times too narrow."]}}